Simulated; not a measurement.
{"material": "Im-3m Cr(100) on Fm-3m GeTe(100)", "family": "metals on semiconductors and insulators", "design": {"substrate": "GeTe Fm-3m", "film": "Cr", "fit": 1}, "method": "One abrupt interface between two stoichiometric slabs in vacuum, at 0 K, with the film strained to the substrate. Indices are on the axes of each space group's standard setting. Each crystal was relaxed beforehand in r²SCAN+rVV10 in VASP. The learned potential PET-MAD ranked its faces and endings, and with D3 chose the arrangement, and but for magnetic metals and some other magnets set the film's thinning and inner displacements and each slab's far face, which DFT holds as they are. r²SCAN+rVV10 in our DFT code (PAW, 480 eV, dipole correction) relaxed up to 6 Å on each side of the interface, and the same atoms of each slab alone, for up to three pairs of endings. The values are those of the pair with the highest work of separation less the cost of its two cuts, which is the potential's less what the bare slabs gain in DFT. Band edges are those of the unstrained bulk crystals in HSE06, plus any spin–orbit shift from r²SCAN in VASP, lined up by the atoms' potentials in each slab's middle, and followed to the interface along any field there.", "check_against_measurements": {"summary": "The barriers were compared with published measurements on 249 pairs, whatever face was measured and with a pair's two barriers related by its measured gap, and were 0.45 eV off for electrons and 0.53 for holes (root mean square), with the largest misses on wide gaps. Their differences between two substrates under one metal beat predicting none, though for electrons only narrowly without the gaps of over 5 eV, but those between two metals on one substrate didn't: they were 0.44 eV off against 0.38, though 70% of those measured at 0.2 eV or more had the right sign. The works were compared with those of 62 pairs, mostly from liquid drops on ceramics or glass and then raised by 28% (the median by which the solid metals' calculated surface energies exceed their liquids' measured surface tensions), and were 0.76 J/m² too high on average, most of all on nitrides, SiC and diamond, and their differences were worse than predicting none (1.04 against 0.54 J/m²). The dipole is unchecked. Where two metals' barriers were calculated to differ by 0.65 eV or more, the measured difference was typically a third of that, so a ranking of metals is the calculation's, and may not hold in real contacts. The 25 electron barriers that were calculated at 0.6 eV or less, with 1.5 eV or more for holes, were 0.5 eV too low on average. About a fifth of the library was added after this comparison: most of its magnets, ordered alloys and semimetals, every crystal of over 24 atoms, and those with Pr, Nd or a noble gas. Eleven electron barriers with those metals, seven of them Cr's, were then 0.77 eV off, or 0.43 without Cr on BN, which was 2.2 eV too low. Three more were stopped unfinished.", "properties": {"electron barrier": {"bar": "missed, with an error in a change of substrate of 0.63 eV, against a bar of 0.40 and 1.31 for predicting no change", "least_change_taken_as_resolved": "0.65 eV"}, "hole barrier": {"bar": "missed, with an error in a change of substrate of 0.80 eV, against a bar of 0.40 and 1.71 for predicting no change", "least_change_taken_as_resolved": "0.8 eV"}}, "failed": {"a barrier's change between two metals on one substrate": "an error of 0.44 eV, against a bar of 0.40 and 0.38 for predicting no change", "work of separation": "an error in a change of 1.04 J/m², against a bar of 0.45 and 0.54 for predicting no change"}}, "known_limit": "Against measurements of liquid metals on crystals with a gap, this method's works of separation did worse than predicting no change. They are those of ideal, clean faces, and can be many times the measured ones, above all on diamond, SiC and nitrides. Our DFT code often warns that a k-mesh, which is shifted off Γ, lacks the crystal's symmetry. For 107 bulk crystals with that warning, the HSE06 gaps were within 0.1 eV of VASP's. Its effect on the slabs is untested.", "warnings": ["Spin–orbit coupling may close or invert GeTe's gap, which these edges don't allow for, so they may be out by a few tenths of an eV.", "r²SCAN makes chromium's moments several times too large, and its real order is a spin-density wave, so these values needn't be real chromium's.", "Chromium's calculated lattice constant is 2.3% over the measured one, so the strains aren't real chromium's.", "Nothing tests how far the two crystals would react in time, or whether this interface could be grown. Other faces, endings or oxygen contents can give very different values."], "caution": "Some of these results are doubtful; see the notes after them.", "substrate": {"formula": "GeTe", "space_group": "Fm-3m", "lattice_lengths_A": [5.945, 5.945, 5.945], "face": "(100)", "cells_in_the_ending": 1, "outer_planes_before_relaxing": "GeTe, GeTe at 3.0 Å", "on_the_relaxed_bare_face": "each element's outermost atom lies at a depth of 0.0 Å for Te and 0.2 Å for Ge", "hse06_gap_eV": 0.28, "r2scan_rvv10_gap_without_spin_orbit_coupling_eV": 0.12, "spin_orbit_coupling_included": true, "bare_ionisation_energy_eV": 4.28, "bare_electron_affinity_eV": 4.0}, "film": {"formula": "Cr", "space_group": "Im-3m", "lattice_lengths_A": [2.951, 2.951, 2.951], "face": "(100)", "cells_in_the_ending": 1, "outer_planes_before_relaxing": "Cr, Cr at 1.5 Å, Cr at 3.0 Å", "space_group_note": "The group is that without the spins. The cell was relaxed in a magnetic order of lower symmetry.", "note": "The lattice lengths are the unstrained crystal's, and the bare levels the strained film's.", "bare_work_function_eV": 3.84}, "fit": "2 cells of Cr(100) on 1 of GeTe(100), with [01-1] along [011], in 17.7 Å² and 32 atoms; the film is strained by +0.7% and +0.7% in the plane and −0.8% along its normal", "values": {"electron_barrier_eV": 0.27, "hole_barrier_eV": 0.01, "work_of_separation_J_per_m2": 1.99, "shortest_distance_across_A": 2.65, "interface_dipole_eV": -0.43}, "standard_errors": {"electron_barrier_eV": 0.2, "hole_barrier_eV": 0.2, "interface_dipole_eV": 0.2}, "definitions": {"electron_barrier_eV": "The substrate's conduction edge less the Fermi level.", "hole_barrier_eV": "The Fermi level less the substrate's valence edge.", "work_of_separation_J_per_m2": "The energy to part the interface into two relaxed slabs, with the film still strained.", "shortest_distance_across_A": "The shortest distance between an atom of the substrate and one of the film.", "interface_dipole_eV": "How far joining raises the film's levels against the substrate's, from where a common vacuum level puts them.", "standard_errors": "Rough allowances for tied endings, a field in a slab, charge in r²SCAN's bands or a semimetal's gap on the k-mesh. They aren't statistical, and leave out the method's own error."}, "search": ["the learned potential PET-MAD, with D3's dispersion, relaxed 32 placings, and has a work of separation of 3.59 J/m² for this one", "GeTe ends, before relaxing and in one cell of its face, in GeTe, GeTe at 3.0 Å", "Cr ends, before relaxing and in one cell of its face, in Cr, Cr at 1.5 Å, Cr at 3.0 Å", "the potential has no spin, and was given V in place of Cr", "in the search, magnetic Cr kept its bulk's structure throughout"], "other_endings": [], "bonding": "shortest distance across 2.65 Å (Cr–Ge, the film's atom first); contacts within 1.17 times their covalent radii and 0.7 Å of both atoms' shortest: Cr–Ge 22.6 per nm² at 2.65–2.67 Å, Cr–Te 22.6 per nm² at 2.82–2.85 Å", "magnetism": ["bulk Cr is antiferromagnetic, with 2.7 µB on Cr, which came lowest from 3 collinear starts in VASP's r²SCAN before it was relaxed, by 293 meV for each magnetic atom; longer and non-collinear orders weren't tried, and the real crystal's may differ", "in our DFT code's spheres, which differ from VASP's, its magnetic atoms nearest the interface have 2.8 µB on Cr, against 3.3 µB on Cr at the bare face; inside the slab they have 2.6 µB on Cr", "Cr's cells are counted as magnetic ones, and its slab's moments needn't cancel", "with spins started as in the bulk, the joined cell has −0.9 µB, and its parts 0.0"], "moments_of_the_structures_atoms_bohr_magnetons": [0.0, 0.0, -0.0, 0.0, 0.0, 0.0, 0.0, -0.0, -0.0, 0.0, 0.01, -0.01, -0.01, 0.02, -0.01, -0.01, -3.31, 2.68, -2.49, 2.56, -2.54, 2.57, -2.57, 2.85, -3.31, 2.68, -2.52, 2.56, -2.58, 2.57, -2.63, 2.85], "structure": {"cell_A": [[4.204, 0.0, 0.0], [0.0, 4.204, 0.0], [0.0, 0.0, 46.08]], "symbols": "Ge Te Ge Te Ge Te Ge Te Ge Te Ge Te Ge Te Ge Te Cr Cr Cr Cr Cr Cr Cr Cr Cr Cr Cr Cr Cr Cr Cr Cr", "substrate_atoms": 16, "positions_from_the_learned_potential_A": [[2.1, 2.27, 6.83], [0.0, 4.08, 6.66], [4.2, 0.09, 9.49], [2.1, 2.0, 9.61], [2.1, 2.1, 12.63], [0.0, 0.0, 12.63], [0.0, 0.0, 15.61], [2.1, 2.1, 15.61], [2.1, 2.1, 18.58], [0.0, 0.0, 18.58], [0.0, 0.0, 21.55], [2.1, 2.1, 21.55], [1.99, 2.1, 24.4], [0.12, 0.03, 24.7], [0.14, 0.04, 27.92], [2.24, 2.14, 27.42], [0.13, 0.04, 39.42], [0.13, 2.14, 37.96], [0.13, 0.04, 36.5], [0.13, 2.14, 35.03], [0.13, 0.04, 33.57], [0.13, 2.14, 32.11], [0.13, 0.04, 30.64], [0.13, 2.14, 29.18], [2.24, 2.14, 39.42], [2.24, 0.04, 37.96], [2.24, 2.14, 36.5], [2.24, 0.04, 35.03], [2.24, 2.14, 33.57], [2.24, 0.04, 32.11], [2.24, 2.14, 30.64], [2.24, 0.04, 29.18]], "relaxed_positions_A": [[2.1, 2.27, 6.83], [0.0, 4.08, 6.66], [4.2, 0.09, 9.49], [2.1, 2.0, 9.61], [2.1, 2.1, 12.63], [0.0, 0.0, 12.63], [0.0, 0.0, 15.61], [2.1, 2.1, 15.61], [2.1, 2.1, 18.58], [0.0, 0.0, 18.58], [0.0, 0.0, 21.55], [2.1, 2.1, 21.55], [2.04, 2.13, 24.38], [0.03, -0.01, 24.47], [0.1, 0.02, 27.81], [2.19, 2.12, 27.53], [0.11, 0.02, 39.75], [0.11, 2.13, 38.28], [0.11, 0.02, 36.82], [0.11, 2.13, 35.36], [0.11, 0.02, 33.87], [0.11, 2.12, 32.4], [0.11, 0.02, 30.9], [0.11, 2.12, 29.44], [2.21, 2.13, 39.75], [2.21, 0.02, 38.28], [2.21, 2.13, 36.82], [2.21, 0.02, 35.36], [2.21, 2.13, 33.88], [2.21, 0.02, 32.4], [2.21, 2.12, 30.93], [2.21, 0.02, 29.44]], "largest_force_eV_per_A": 0.031}, "notes_on_the_results": {"warnings": ["The Fermi level has reached r²SCAN's own valence band, whose carriers hold it back, so the barriers are less sure. The edges are read just behind the relaxed atoms."]}, "run_times": ["structure search with the learned potential PET-MAD and D3 (32 atoms): 88 s on 16 vCPUs (Intel Xeon).", "r²SCAN+rVV10 potentials and edges of a bulk crystal in our DFT code (2 atoms): 3 s on 16 vCPUs (AMD EPYC).", "HSE06 band edges of a bulk crystal in our DFT code (2 atoms): 5 s on 16 vCPUs (AMD EPYC).", "r²SCAN+rVV10 relaxation of a slab in our DFT code, 3 runs (16 to 32 atoms): 46 to 682 s each on 16 vCPUs (AMD EPYC, Intel Xeon).", "r²SCAN+rVV10 single point of a slab in our DFT code, 3 runs (16 to 32 atoms): 10 to 239 s each on 16 vCPUs (AMD EPYC, Intel Xeon)."]}